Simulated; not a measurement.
{"formula": "ZnGa2O4", "space_group": "Fd-3m", "property": "the gap in a hybrid whose share of exact exchange follows the crystal's screening", "method": {"name": "a dielectric-dependent hybrid, starting from the crystal as relaxed in r²SCAN", "program": "dft", "run_in": "DD-r²SCANH with spin–orbit coupling", "in_general": "DD-r²SCANH is r²SCAN with a share 1/ε∞ of exact exchange at every range. Elements beyond Ni bring spin–orbit coupling, except beside some lanthanides. Zero-point motion, narrowing wide gaps by up to 1 eV, is omitted. Allowing for both, over 39 solids (Riemelmoser et al., 2026, Nat. Commun. 17, 8323) its mean error was 0.1 eV for gaps under 4.5 eV and 0.4 above. HSE06 rivals it only below 2 eV. The DFT code gives the permittivity and the levels, and our own scripts find the band edges among them.", "caveats": ["This hybrid has no fitted number, but its authors chose r²SCAN as its base by agreement with measured band gaps, and this crystal may have been among those compared."]}, "notes": ["The DFT code calculated the crystal as relaxed in r²SCAN, with no atom moved, in the dielectric-dependent hybrid DD-r²SCANH, which here is r²SCAN with 26.0% exact exchange at every range.", "That share is the inverse of the electronic permittivity, which by perturbation theory in r²SCAN is 3.85."], "structure": {"origin_choice": 2, "cell": {"a": 8.328}, "sites": [["Zn", "8a", 0.125, 0.125, 0.125], ["Ga", "16d", 0.5, 0.5, 0.5], ["O", "32e", 0.2616, 0.2616, 0.2616]], "relaxed_in": "r²SCAN", "starting_structure": "a calculated one from the Materials Project"}, "values": {"band_gap_by_DD-r²SCANH_in_eV": 5.64, "excess_of_the_least_direct_gap_over_the_band_gap_by_DD-r²SCANH_in_eV": 0.19, "electronic_permittivity_by_r²SCAN": 3.85}, "notes_on_the_results": {"notes": ["Band gap in DD-r²SCANH, with spin–orbit coupling: 5.64 eV, indirect, from a point near k = (0.54, 0.54, 0) to Γ. The least direct gap is 5.83 eV, at Γ. Without the coupling the band gap is the same. Here k is in the reciprocal axes of the conventional cell."]}, "run_times": {"this_calculation": ["r²SCAN DFPT permittivity and Born charges with their ground state (14 atoms, 4×4×4 k-mesh, 6×6×6 k-mesh for the field's response in a reduced basis): 2.1 min on 4 vCPUs (Intel Xeon).", "r²SCAN-based global hybrid single point with band energies (14 atoms, 4×4×4 k-mesh, bands at 1 k-point): 15 s on 16 vCPUs (AMD EPYC).", "r²SCAN+SOC single point with band energies (14 atoms, 4×4×4 k-mesh, with a search for the band edges over many further k-points): 60 s on 16 vCPUs (Intel Xeon).", "r²SCAN-based global hybrid+SOC single point with band energies (14 atoms, 4×4×4 k-mesh, bands at 2 k-points): 94 s on 16 vCPUs (AMD EPYC).", "Together these used 53 vCPU-minutes."]}}